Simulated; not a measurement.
{"formula": "MnAu7", "space_group": "Fm-3m", "property": "magnetic moments under pressure", "method": {"name": "r²SCAN, from cells of slightly less and more volume with the shape and atoms relaxed, at 0 K", "program": "dft", "known_error": "In our tests of r²SCAN on three strongly magnetic metals, the net moment's fall with pressure was within 12% of the measured one in two of them, but three times too small in YFe₂, and in 29 crystals whose d ln m/d ln V was 1 or more, another meta-GGA found no magnetic order in half, and typically differed by a factor of two in the rest."}, "notes": ["The values leave out spin–orbit coupling.", "The remaining notes are on the crystal's structure and ground state.", "r²SCAN can give a metal moments that are too large, or that the real one lacks, and can choose the wrong order."], "caution": "The crystal's structure or ground state is in some doubt; see the notes after the results.", "structure": {"cell": {"a": 8.223}, "sites": [["Mn", "4a", 0, 0, 0], ["Au", "4b", 0.5, 0.5, 0.5], ["Au", "24d", 0, 0.25, 0.25]], "relaxed_in": "r²SCAN", "starting_structure": "a calculated one from the Alexandria database"}, "values": {"log_moment_slope_with_log_volume": 0.24, "hydrostatic_bulk_modulus_GPa": 145}, "ground_state": {"method": "r²SCAN", "program": "dft", "energy_above_hull_meV_per_atom": 43, "magnetic_order": "antiferromagnetic"}, "notes_on_the_results": {"notes": ["With 2% less and more volume (steps of 0.02 in ln V), and the shape and atoms relaxed, in the same magnetic order, the pressure changes by +3.06 and −2.73 GPa, which is a bulk modulus of 145 GPa.", "The integral of the spin density's size, which is 0.61 μB per atom, changes by −0.49% when squeezed and by +0.48% when stretched, so d ln m/d ln V is 0.24.", "The remaining notes are on the crystal's structure and ground state.", "Another structure of this formula, one from Alexandria in space group I4/mmm, lies 34 meV per atom below the crystal."]}, "run_times": {"this_property": ["r²SCAN relaxation in a fixed cell, 7 runs (16 atoms, 360 k-points, spin-polarised, 1 step): 15 to 56 s each on 16 vCPUs, summing to 4.9 min."]}}